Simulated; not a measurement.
{"formula": "Ba5GeBi2", "space_group": "Pnma", "property": "spin–orbit splittings at the band edges", "method": {"name": "r²SCAN with spin–orbit coupling", "program": "dft", "known_error": "In our tests on 11 semiconductors with no atom heavier than tellurium, r²SCAN's split-off energies were typically 5% under the measured ones (in Carrier and Wei, arXiv:cond-mat/0403409), while its gaps are usually too narrow, and its spin splittings have had only one test against measurement (Sakano et al., arXiv:1205.3005)."}, "notes": ["The bands, and so the gap, were made self-consistent with spin–orbit coupling, with no atom moved.", "The crystal has an inversion, which with time reversal keeps every level twofold, so no band's spins are split.", "The remaining notes are on the crystal's structure and ground state.", "Without spin–orbit coupling, the gap in r²SCAN+rVV10 of a compound of Pb, Bi or Po can be far wider than the real one, as it is in PbTe and Bi₂Te₃.", "With spin–orbit coupling a gap in r²SCAN+rVV10 is usually too narrow, so it needn't be nearer the real one than the gap without."], "caution": "The crystal's structure or ground state is in some doubt; see the notes after the results.", "structure": {"cell": {"a": 14.163, "b": 10.52, "c": 8.98}, "sites": [["Ba", "4c", -0.0001, 0.25, 0.0587], ["Ba", "4c", 0.2003, 0.25, 0.6474], ["Ba", "4c", 0.2846, 0.25, 0.1697], ["Ba", "8d", 0.0742, 0.5264, 0.319], ["Ge", "4c", 0.0112, 0.25, 0.4408], ["Bi", "8d", 0.1685, 0.006, 0.9368]], "relaxed_in": "r²SCAN+rVV10", "starting_structure": "a guess, made by putting other elements into another crystal's structure, and relaxing or resizing it with learned potentials"}, "values": {"r²SCAN_gap_without_the_coupling_eV": 0.72, "r²SCAN_gap_with_the_coupling_eV": 0.5, "valence_top_at": "Γ", "conduction_bottom_at": "Γ", "valence_spin_splitting_meV": 0, "valence_spin_splitting_coefficient_α_eV_Å": 0, "conduction_spin_splitting_meV": 0, "conduction_spin_splitting_coefficient_α_eV_Å": 0}, "ground_state": {"method": "r²SCAN+rVV10", "program": "dft", "energy_above_hull_meV_per_atom": 0, "magnetic_order": "none"}, "notes_on_the_results": {"notes": ["Without the coupling, neither edge is a threefold level that lies clear of the other bands, so no split-off energy is given.", "The remaining notes are on the crystal's structure and ground state.", "The ground state's band edges weren't searched for again with spin–orbit coupling, so its gap with that may be too wide."]}, "run_times": {"this_property": ["r²SCAN single point (32 atoms, 8 k-points): 27 s on 4 vCPUs (AMD EPYC).", "r²SCAN single point (32 atoms, 36 k-points): 21 s on 16 vCPUs (AMD EPYC).", "r²SCAN single point with band energies, 4 runs (32 atoms, 24 k-points): from 18 s (bands at 5 k-points) to 56 s (bands at 55 k-points) on 16 vCPUs (AMD EPYC), summing to 2.0 min.", "r²SCAN+SOC single point with band energies (32 atoms, 18 k-points, with a search for the band edges over many further k-points): 1.8 min on 16 vCPUs (AMD EPYC).", "Together these used 68 vCPU-minutes."]}}